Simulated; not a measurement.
{"formula": "RbHg(OCN)3", "space_group": "Pnma", "property": "refractive index and optical absorption", "method": {"name": "r²SCAN by independent particles, moved to HSE06's gap, without excitons, local fields, phonons or spin–orbit coupling", "program": "dft", "known_error": "In our tests on 54 crystals with direct gaps over 1.2 eV, it missed the refractive index measured below the gap by 3% on average, while Abbe numbers were about a quarter too high, and absorption near the edge was often only half the measured."}, "notes": ["Local fields, which are strong in a molecule or a molecular ion, would lower the index most along its bonds, and can halve the birefringence, though they hardly changed a carbonate's. If p, d or f levels of Hg form a band edge, spin–orbit coupling mixes them, which can brighten a weak or forbidden transition, though not one that parity forbids.", "The remaining notes are on the crystal's structure and ground state.", "The gap in r²SCAN is typically 20 to 30% too narrow, by our tests."], "structure": {"cell": {"a": 10.483, "b": 4.094, "c": 17.985}, "sites": [["Rb", "4c", 0.0855, 0.25, 0.1619], ["Hg", "4c", 0.1474, 0.25, 0.5352], ["C", "4c", 0.1277, 0.25, 0.3745], ["C", "4c", 0.1163, 0.25, 0.6962], ["C", "4c", 0.1269, 0.25, 0.9684], ["O", "4c", 0.0362, 0.25, 0.9277], ["O", "4c", 0.0415, 0.25, 0.7457], ["O", "4c", 0.1869, 0.25, 0.3184], ["N", "4c", 0.0617, 0.25, 0.4295], ["N", "4c", 0.1969, 0.25, 0.6487], ["N", "4c", 0.2164, 0.25, 0.0096]], "relaxed_in": "r²SCAN", "starting_structure": "a calculated one from the Materials Cloud three-dimensional crystals database, as copied in the data set Massive Atomic Diversity"}, "values": {"refractive_index_at_long_wavelengths": 1.66, "electronic_permittivity": 2.77, "refractive_index_at_589_nm": 1.68, "refractive_index_at_589_nm_by_polarisation": {"along a": 1.72, "along b": 1.51, "along c": 1.83}, "birefringence_at_long_wavelengths": 0.303, "birefringence_at_589_nm": 0.324, "abbe_number": 38, "onset_of_direct_absorption_at_1_per_μm_eV": 4.98, "onset_above_band_gap_eV": 0.19, "onset_of_direct_absorption_at_10_per_μm_eV": 5.25, "direct_absorption_at_589_nm_per_μm": 0, "efficiency_of_an_ideal_solar_cell_0.5_μm_thick_by_direct_absorption_percent": 0.0}, "ground_state": {"method": "r²SCAN", "program": "dft", "energy_above_hull_meV_per_atom": 188, "magnetic_order": "none"}, "notes_on_the_results": {"notes": ["Every transition is moved up by 1.05 eV, which makes the least direct gap 4.92 eV, as in HSE06. The band gap in HSE06 is 4.79 eV, and without phonons nothing is absorbed between the two.", "The transition across r²SCAN's least direct gap, at Γ, is forbidden or nearly so: its Kane energy 2|p|²/m is under 0.01 eV. The first transition at that point whose mean Kane energy is 1 eV or more lies 1.34 eV higher.", "The polarisations' onsets lie close together: their spread, from where one reaches 1 per μm to where all do, is 0.08 eV.", "Up to 12 eV, the mean ε₂, smoothed by 0.1 eV, has peaks of 0.57 at 5.3 eV, 4.6 at 6.6 eV, 4.4 at 8.3 eV and 5.3 at 9.3 eV.", "The mean indices, the absorption, its onsets and the efficiency are from n and k averaged over the three principal polarisations, whose permittivities are the eigenvalues of the complex tensor. The electronic permittivity is the mean of those eigenvalues in the static limit, and so needn't be the mean index squared.", "The onsets share the error of HSE06's gap. In our tests on crystals other than halides to which it gave 4 to 6 eV, HSE06 missed 14 measured band gaps by 0.4 eV on average, nearly always too narrow, and 28 edges of absorption by as much, either way."]}, "run_times": {"this_property": ["HSE06 single point with band energies (44 atoms, 10 k-points, bands at 8 k-points): 39 s on 32 vCPUs (AMD EPYC).", "r²SCAN single point with independent-particle optics (44 atoms, 20 k-points, 10-point k-mesh for the optics, 301 bands, k·p interpolation between the k-points): 2.6 min on 4 vCPUs (AMD EPYC).", "r²SCAN single point with independent-particle optics (44 atoms, 20 k-points, 1 k-point for the optics, 83 empty bands): 27 s on 16 vCPUs (AMD EPYC).", "Together these used 38 vCPU-minutes."]}}